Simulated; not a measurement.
{"formula": "Na2LiBiCl6", "space_group": "R3", "property": "spin–orbit splittings at the band edges", "method": {"name": "r²SCAN with spin–orbit coupling", "program": "dft", "known_error": "In our tests on 11 semiconductors with no atom heavier than tellurium, r²SCAN's split-off energies were typically 5% under the measured ones (in Carrier and Wei, arXiv:cond-mat/0403409), while its gaps are usually too narrow, and its spin splittings have had only one test against measurement (Sakano et al., arXiv:1205.3005)."}, "notes": ["The bands, and so the gap, were made self-consistent with spin–orbit coupling, with no atom moved.", "Coordinates of k are in the reciprocal axes of the conventional cell.", "The remaining notes are on the crystal's structure and ground state.", "Without spin–orbit coupling, the gap in r²SCAN+rVV10 of a compound of Pb, Bi or Po can be far wider than the real one, as it is in PbTe and Bi₂Te₃.", "With spin–orbit coupling a gap in r²SCAN+rVV10 is usually too narrow, so it needn't be nearer the real one than the gap without."], "structure": {"cell": {"a": 6.827, "c": 18.246}, "sites": [["Na", "3a", 0, 0, 0], ["Na", "3a", 0, 0, 0.498], ["Li", "3a", 0, 0, 0.2048], ["Bi", "3a", 0, 0, 0.6971], ["Cl", "9b", 0.0331, 0.691, 0.2692], ["Cl", "9b", 0.0438, 0.3576, 0.7734]], "relaxed_in": "r²SCAN+rVV10", "starting_structure": "a calculated one from the Alexandria database"}, "values": {"r²SCAN_gap_without_the_coupling_eV": 4.51, "r²SCAN_gap_with_the_coupling_eV": 3.25, "valence_top_at": "near k = (0, 0.39, 1.19)", "conduction_bottom_at": "near k = (0.06, 0, 0.06)", "valence_spin_splitting_meV": 5, "valence_spin_splitting_coefficient_α_eV_Å": "under 0.05", "conduction_spin_splitting_meV": 19, "conduction_spin_splitting_coefficient_α_eV_Å": 0.16}, "ground_state": {"method": "r²SCAN+rVV10", "program": "dft", "energy_above_hull_meV_per_atom": 14, "magnetic_order": "none"}, "notes_on_the_results": {"notes": ["Without the coupling, the conduction edge at the zone-boundary point k = (0, 0, 1.5) has three levels within 579 meV. With it, the second pair of levels there lies 1.75 eV higher than the first, and the third 2.18 eV higher. The closest fit to one threefold level has a split-off energy of 1.90 eV. That doesn't count as a value, since levels so far apart may be unrelated, and fit by chance.", "Without the coupling, the valence edge isn't a threefold level that lies clear of the other bands, so it gets no split-off energy.", "Spins at the valence edge: the band's two branches lie 5.5 meV apart. The edge lies 0.136 Å⁻¹ from the zone-boundary point k = (0, 0.5, 1), where time reversal makes them meet, and 2.2 meV higher than the band there. Near that point they have no splitting that is linear in k, or one with a coefficient under 0.05 eV Å. The fit gives about 0.036, which is too small to be resolved here.", "Spins at the conduction edge: the band's two branches lie 19 meV apart. The edge lies 0.062 Å⁻¹ from Γ, where time reversal makes them meet, and 5.0 meV lower than the band there. Near Γ they part by 2αk, with a linear coefficient α of 0.16 eV Å across [0 0 1] and 0.13 along it. The spins mix Rashba's pattern with a radial one. Their component along any one axis makes up at most 39% of their squared length, with each direction of k weighted by its splitting squared. Rashba's pattern makes up 34% of the spins' squared length, with the same weights."]}, "run_times": {"this_property": ["r²SCAN single point, 2 runs (10 atoms): 7 s (50 k-points) and 16 s (196 k-points) on 4 vCPUs (Intel Xeon).", "r²SCAN single point with band energies, 2 runs (10 atoms, 50 k-points): 12 s (bands at 25 k-points) and 14 s (bands at 41 k-points) on 4 vCPUs (Intel Xeon).", "r²SCAN+SOC single point with band energies (10 atoms, 50 k-points, with a search for the band edges over many further k-points): 14 s on 16 vCPUs (Intel Xeon).", "Together these used 7.0 vCPU-minutes."]}}